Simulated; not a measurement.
{"formula": "Mg3Pd2Hg3", "space_group": "P-62m", "property": "optical response and colour of a metal", "method": {"name": "r²SCAN", "program": "dft", "known_error": "In our tests on 21 metals, its reflectance near 633 nm missed the measured one by 4 percentage points in the median, but by 19 to 28 in copper, TiN and AuAl₂, and in an earlier test by 38 in VN."}, "notes": ["The spectrum is that of independent particles, without local fields or spin–orbit coupling. The free electrons' damping isn't calculated, but taken as 0.1 eV. The transitions between bands are smeared by 0.1 eV, and their lifetimes, which would smooth peaks and dips, are left out.", "A reflectance is a flat surface's at normal incidence, and the colour is that of its mirror reflection in daylight. They and ε are means over polarisations. The film is free-standing and has that mean ε, and the sunlight is AM1.5G. The sphere is far smaller than the wavelength, and a value for a range is a mean over photon energy.", "The lowest plasmon is taken as the first energy at which ε₁ rises through zero with an ε₂ under 2, or under 5 if that zero is sharp. The strongest peak of energy loss can lie far higher."], "structure": {"cell": {"a": 7.341, "c": 3.212}, "sites": [["Mg", "3f", 0.4142, 0, 0], ["Pd", "2d", "1/3", "2/3", 0.5], ["Hg", "3g", 0.7636, 0, 0.5]], "relaxed_in": "r²SCAN", "starting_structure": "a calculated one from the Alexandria database"}, "values": {"unscreened_plasma_energy_of_free_electrons_eV": 5.85, "polarisation_of_plasmon_and_onset": "none, as they are those of the mean ε", "lowest_plasmon_eV": 7.24, "interband_onset_eV": null, "reflectance_percent": {"450 nm": 72, "550 nm": 77, "633 nm": 81, "650 nm": 81}, "permittivity_at_633_nm": {"ε1": -22, "ε2": 15}, "interband_ε2": {"0.5 eV": 80, "0.75 eV": 88, "1 eV": 77, "1.25 eV": 40, "1.5 eV": 29, "2 eV": 13, "3 eV": 6.3, "5 eV": 3.6}, "plasmonic_quality_−ε1/ε2_at_633_nm": 1.5, "colour_CIELAB": {"L*": 91, "a*": 1, "b*": 5, "C*": 5}, "sunlight_absorbed_by_an_opaque_piece_percent": 21, "daylight_through_a_10_nm_film_percent": 26, "width_of_hyperbolic_range_eV": 0.0, "absorption_of_a_small_sphere_in_water_um2_per_um3": {"400 to 700 nm": 16, "700 to 1350 nm": 2.1}, "mean_interband_ε2_from_800_to_2500_nm": 64}, "ground_state": {"method": "r²SCAN", "program": "dft", "energy_above_hull_meV_per_atom": 0, "magnetic_order": "none"}, "notes_on_the_results": {"notes": ["The free electrons' plasma energy is 5.85 eV (5.8 across c and 5.9 along c). With the transitions between bands, the lowest plasmon lies at 7.24 eV, where the mean ε₁ rises through zero and ε₂, with the free electrons' part, is 1.9. By axis, the lowest plasmons are: none under 8 eV across c and 6.89 eV along c.", "The mean ε₂ of the transitions between bands is already over 1 at 0.3 eV, the lowest energy that is looked at, so no onset is given. A clear window, in which it stays under 1 just above the plasmon, is looked for only where the plasmon lies under 5 eV.", "The absorption of a small sphere of it in water has no strong, clear peak between 0.5 and 5 eV, but rises to 143 μm² per μm³ by 5 eV. The sphere's plasmon needs ε₁ near −3.5 and a small ε₂.", "From 6.89 eV to 8 eV, the highest that is looked at, ε₁ is negative for one polarisation and positive for another. But to count as hyperbolic it has to be larger in size than ε₂ in both, and no such range is 0.05 eV wide. Within that stretch it comes nearest at 7.15 eV, where ε is −0.28 + 1.7i across c and 0.33 + 2.0i along c."]}, "run_times": {"this_property": ["r²SCAN single point with independent-particle optics (8 atoms, 504 k-points, 119 bands, k·p interpolation between the k-points): 2.1 min on 4 vCPUs (Intel Xeon)."]}}